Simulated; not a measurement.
{"formula": "Ba2In3Ge", "space_group": "Pmm2", "property": "electric field gradients and quadrupole couplings", "method": {"name": "r²SCAN", "program": "dft", "known_error": "In our tests on 74 crystals, 83 quadrupole couplings of various elements lay typically 10% from the measured ones, and within 25% four times in five, though small ones can be far off."}, "notes": ["The gradients are for atoms at rest. Vzz is the tensor's principal value of largest size. A coupling is the size of eQVzz/h, for the isotope's tabulated quadrupole moment Q (Stone, IAEA, INDC(NDS)-0833, 2021). A site's number counts its element's sites in the structure's order.", "Spin–orbit coupling is left out, which can move the gradients at and beside In. In our tests it moved some heavy elements' by next to nothing, and Bi's in Bi₂Se₃ by over half."], "caution": "Some of these results are doubtful; see the notes after them.", "structure": {"cell": {"a": 4.785, "b": 5.159, "c": 8.237}, "sites": [["Ba", "1a", 0, 0, 0], ["Ba", "1c", 0.5, 0, 0.4814], ["In", "1b", 0, 0.5, 0.3199], ["In", "1b", 0, 0.5, 0.6614], ["In", "1d", 0.5, 0.5, 0.8314], ["Ge", "1d", 0.5, 0.5, 0.1564]], "relaxed_in": "r²SCAN", "starting_structure": "a calculated one from the Alexandria database"}, "values": {"sites": {"Ba1": {"Vzz_1e21_V_per_m2": -1.64, "asymmetry": 0.17, "isotope": "137Ba", "quadrupole_coupling_size_MHz": 9.38, "highest_NQR_line_MHz": 4.71}, "Ba2": {"Vzz_1e21_V_per_m2": -2.25, "asymmetry": 0.84, "isotope": "137Ba", "quadrupole_coupling_size_MHz": 12.8, "highest_NQR_line_MHz": 7.14}, "In1": {"Vzz_1e21_V_per_m2": 4.55, "asymmetry": 0.1, "Vzz_axis": "along a", "isotope": "115In", "quadrupole_coupling_size_MHz": 84.8, "highest_NQR_line_MHz": 14.1}, "In2": {"Vzz_1e21_V_per_m2": 3.86, "asymmetry": 0.99, "isotope": "115In", "quadrupole_coupling_size_MHz": 72.0, "highest_NQR_line_MHz": 11.0}, "In3": {"Vzz_1e21_V_per_m2": -6.2, "asymmetry": 0.89, "Vzz_axis": "along a", "isotope": "115In", "quadrupole_coupling_size_MHz": 116, "highest_NQR_line_MHz": 18.0}, "Ge": {"Vzz_1e21_V_per_m2": -6.31, "asymmetry": 0.64, "isotope": "73Ge", "quadrupole_coupling_size_MHz": 29.9, "highest_NQR_line_MHz": 4.81}}}, "ground_state": {"method": "r²SCAN", "program": "dft", "energy_above_hull_meV_per_atom": 45, "magnetic_order": "none"}, "notes_on_the_results": {"notes": ["By Löwdin's projections, In1's p orbital along the axis of Vzz holds 0.63 electrons, and the two across it 0.77 each on average; In2's p orbital along the axis of Vzz holds 0.80 electrons, and the two across it 0.75 each on average; In3's p orbital along the axis of Vzz holds 0.76 electrons, and the two across it 0.73 each on average. These counts move charge from anions to cations, so they compare only between sites with like neighbours, and to about 0.03 electron. In our tests an imbalance of under 0.2 electron followed the gradient poorly.", "At Ba1, Ba2 and Ge, a coarser mesh of k-points may change the gradient by up to a quarter, or by 0.04 × 10²¹ V/m² where it is small.", "Where the asymmetry is near 1, Vzz's sign and axis say little."]}, "run_times": {"this_property": ["r²SCAN single point with electric field gradients (6 atoms, 1,848 k-points): 22 s on 16 vCPUs (AMD EPYC).", "r²SCAN single point with electric field gradients (6 atoms, 900 k-points): 44 s on 4 vCPUs (AMD EPYC).", "r²SCAN single point (6 atoms, 432 k-points): 33 s on 4 vCPUs (AMD EPYC).", "Together these used 11 vCPU-minutes."]}}